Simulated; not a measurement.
{"formula": "Ca8PdAg2", "space_group": "C2/m", "property": "plasma frequency and Fermi velocity", "method": {"name": "r²SCAN", "program": "The DFT code and BoltzTraP2 26.3.1", "known_error": "In our tests on 28 metals, its plasma frequencies missed the measured ones by 13% in the median and were mostly too high, most of all in the magnets Fe and FeSn, at 1.7 and 2.6 times the measured."}, "notes": ["BoltzTraP2 interpolated the bands from 3455 irreducible k-points. The sums over the Fermi surface are at 300 K, without spin–orbit coupling. The plasma frequency is Drude's, unscreened. All electrons are taken to have one mean free path λ, which isn't calculated. Correlations that make electrons heavier are left out."], "values": {"plasma_frequency_eV": 3.23, "rms_fermi_velocity_1e5_m_per_s": 3.87, "resistivity_times_mean_free_path_1e-16_ohm_m2": 19.9, "lowest_plasma_frequency_eV": 3.09, "highest_plasma_frequency_eV": 3.35, "resistivity_times_mean_free_path_along_best_axis_1e-16_ohm_m2": 18.9, "resistivity_times_mean_free_path_along_worst_axis_1e-16_ohm_m2": 21.3}, "structure": {"cell": {"a": 19.052, "b": 5.205, "c": 7.244, "beta": 106.3}, "sites": [["Ca", "4i", 0.0902, 0, 0.4282], ["Ca", "4i", 0.1607, 0, 0.9666], ["Ca", "4i", 0.291, 0, 0.6828], ["Ca", "4i", 0.4681, 0, 0.1982], ["Pd", "2a", 0, 0, 0], ["Ag", "4i", 0.3146, 0, 0.2822]], "relaxed_in": "r²SCAN", "starting_structure": "a calculated one from the Alexandria database"}, "ground_state": {"method": "r²SCAN", "program": "dft", "energy_above_hull_meV_per_atom": 62, "magnetic_order": "none"}, "notes_on_the_results": {"notes": ["The plasma frequency is 3.35 eV along b, 3.24 at 26° from the normal to the ab plane and 3.09 at 7° from [10−1], with a root mean square of 3.23. On their own k-mesh, these sums have 0.83 states per eV and atom at the Fermi level.", "The resistivity times λ is 18.9 × 10⁻¹⁶ Ω m² along b, 19.7 at 13° from the normal to the ab plane and 21.3 at 13° from a, with a harmonic mean of 19.9."]}, "run_times": {"this_property": ["r²SCAN single point with band energies, 11 runs (11 atoms, 144 k-points): from 15 s (bands at 70 k-points) to 69 s (bands at 1,152 k-points) on 16 vCPUs (AMD EPYC), summing to 5.7 min.", "BoltzTraP2, band interpolation and Boltzmann transport, 4 runs (11 atoms): from 2 s (7 bands, 70 irreducible k-points) to 10 s (8 bands, 1,332 irreducible k-points) on 4 vCPUs (AMD EPYC), summing to 19 s.", "BoltzTraP2, band interpolation and Boltzmann transport (11 atoms, 8 bands, 3,455 irreducible k-points): 34 s on 32 vCPUs (AMD EPYC).", "Together these used 1.8 vCPU-hours."]}}